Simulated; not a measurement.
{"formula": "MgGaBr3", "space_group": "Pnma", "property": "band gap", "method": {"name": "HSE06, without phonons or spin–orbit coupling, but for the values that name the coupling", "program": "dft", "known_error": "In our tests on 31 oxides and halides of Zn, Cd, Ga, In, Ge, Sn or Sb, HSE06's gap was nearly always narrower than the measured one, by 0.55 eV on average."}, "notes": ["Coordinates of k are in the reciprocal axes of the conventional cell."], "structure": {"cell": {"a": 9.46, "b": 3.89, "c": 14.829}, "sites": [["Mg", "4c", 0.162, 0.25, 0.0528], ["Ga", "4c", 0.0071, 0.25, 0.6715], ["Br", "4c", 0.0197, 0.25, 0.8955], ["Br", "4c", 0.1707, 0.25, 0.4948], ["Br", "4c", 0.279, 0.25, 0.2126]], "relaxed_in": "r²SCAN+rVV10", "starting_structure": "a calculated one from the Alexandria database"}, "values": {"band_gap_eV": 3.3, "gap_type": "indirect", "valence_top_at": "Γ", "conduction_bottom_at": "zone-boundary point k = (0, 0.5, 0)", "least_direct_gap_eV": 3.91, "least_direct_gap_at": "zone-boundary point k = (0, 0.5, 0)", "band_gap_with_spin_orbit_eV": 3.28}, "ground_state": {"method": "r²SCAN+rVV10", "program": "dft", "energy_above_hull_meV_per_atom": 54, "band_gap_eV": 2.83, "magnetic_order": "none"}, "notes_on_the_results": {"notes": ["The gap with spin–orbit coupling is HSE06's, less the 0.02 eV that the coupling takes from the gap in r²SCAN on this structure."]}, "run_times": {"this_property": ["HSE06 single point with band energies (20 atoms, 24 k-points, bands at 3 k-points): 41 s on 32 vCPUs (Intel Xeon).", "r²SCAN single point, 2 runs (20 atoms): 17 s (20 k-points) and 35 s (72 k-points) on 4 vCPUs (Intel Xeon).", "r²SCAN single point with band energies (20 atoms, 20 k-points, bands at 42 k-points): 27 s on 16 vCPUs (Intel Xeon).", "r²SCAN single point with band energies (20 atoms, 20 k-points, bands at 9 k-points): 31 s on 4 vCPUs (Intel Xeon).", "r²SCAN+SOC single point with band energies (20 atoms, 20 k-points, with a search for the band edges over many further k-points): 22 s on 16 vCPUs (Intel Xeon).", "Together these used 40 vCPU-minutes.", "Of these, the runs added for a study of the band edges with spin–orbit coupling (methods run: r²SCAN, r²SCAN+SOC) used 19 vCPU-minutes.", "A calculation may also rest on runs that weren't added for it."]}}